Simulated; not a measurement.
{"material": "amorphous SiO₂/largely crystalline HfO₂ with an oxide layer of Te, at 10.9×10¹⁴ cations/cm²", "family": "thinner and thicker dipole layers between amorphous silica and largely crystalline hafnia", "design": {"dopant": "Te", "codopant": null, "share": 50, "cations": 12}, "added_cations_1e14_per_cm2": {"Te": 10.88}, "method": "Learned potentials made this structure. NEP89 quenched the two films, and PET-MAD relaxed them, and then, with every mass set to 25 u, melted the middle of the stack at 5000 K, held it at 3200 K for 4.5 ps, cooled it to 1400 K in 9 ps and then to 100 K, and relaxed it. r²SCAN at 500 eV (PAW, Γ point, dipole correction) then relaxed it for up to 12 steps, towards 0.12 eV/Å. Atoms tagged 0 stayed where the potentials put them, and those tagged 2 moved as one body. The undoped stacks' and crystalline oxides' values were calculated beforehand in the DFT code, with the same PAW files. A threshold shift is the vacuum step of a blank, which is the same stack with a layer of HfO₂, less this stack's. The blank's layer has as many cations as this one. What HSE06 adds to the blank is taken from a blank with eight. No cell was tested for whether bonds still join the silica to the hafnia.", "check_against_measurements": "At this dose the method failed its check. With La, Al and Y, mean shifts from the blank were 0.37 V off, where predicting no shift gives 0.29, though the three came out in the measured order. From the stack with no layer, which wasn't the check's zero, they were 0.20 V off. The measured values were interpolated or scaled from other doses, and the other elements and quantities are unchecked at this one. No measured shift was compared for Te.", "limits": "There is no silicon channel, gate metal or fixed charge, and the layer was put at the interface by hand. The potentials have no explicit long-range electrostatics. PET-MAD's energies favour large dipoles more than r²SCAN's do, so it probably exaggerates differences between layers. The slab's free faces can set its gap. The melt's height is fixed by an assumed volume for each oxide, which the added thickness mostly repeats.", "note": "This is one small glass. Its step scatters from glass to glass by 0.6 to 1.2 V, depending on the layer, so only the mean of many is a prediction. A state's shares are as the DFT code divides it among the atoms, and another division would give other shares.", "zero_of_the_shifts": "The blank only adds HfO₂ to HfO₂, which should shift nothing, yet its vacuum step lies 0.41 ± 0.05 V from that of the stack with no layer, for an unknown cause. So the zero of these shifts is unsure by about that much, and those from the blank were mostly more negative than the measured ones.", "threshold_shift_of_all_cells_V": {"mean": -0.941, "standard_error": 0.08, "cells": 128, "mean_from_the_stack_with_no_layer": -0.531}, "r2SCAN": {"vacuum_step_hafnia_less_silica_eV": -0.765, "slab_gap_eV": 3.004, "highest_filled_state_shares": {"Si": 0.01, "O": 0.71, "Hf": 0.01, "Te": 0.28}, "lowest_empty_state_shares": {"Si": 0.04, "O": 0.44, "Hf": 0.01, "Te": 0.51}, "threshold_shift_V": -0.818, "largest_force_left_eV_per_angstrom": 0.103, "dopants": {"Te": {"effective_coordination_number": 3.41, "oxygen_bond_angstrom": 1.937, "share_of_its_oxygens_on_Si": 0.31, "share_of_its_oxygens_on_Hf": 0.28}}, "Si_O_Si_bridges": 43, "oxygens_on_one_Si": 10, "O_O_bonds": 0}, "structure_from_the_learned_potentials": {"cell_angstrom": [10.5, 10.5, 32.0], "elements": "Si Si O O O O O Si O O Si O O O Si O O O Si O O Si Si O O O O Si O O O O Si O Si O Si O Si O O O O O Si O Si Si Si O O Si Si O O O O O O Si O O O O O Si O Si Si O Si O O O O Hf O Hf Hf Hf O O O O O O Hf Hf Hf O O O Hf Hf Hf O O O O O Hf O O O O Hf Hf O O Hf O Hf O O O Hf Hf O O O Hf Hf O O Hf O Hf Hf O Hf O Hf O O O O O O O O O O O O Te Te Te O O O O O O Te Te O Te O O O Te O O O O O O O O O Te O Te Te Te O Te O O O", "tags": "000111010100000011001001000110110001111011011111100000000101101100010110222122122112112112122112112122221111222212121212121111222122111111112222111111111111111111111111111111111111", "positions_angstrom": [[7.484, 8.54, 6.296], [7.099, 0.85, 6.284], [1.597, 6.34, 5.953], [2.647, 10.353, 12.76], [4.744, 4.639, 12.097], [1.044, 9.282, 14.525], [4.735, 9.194, 8.962], [0.085, 9.329, 15.842], [6.748, 2.186, 5.418], [8.37, 0.562, 11.646], [2.865, 2.581, 6.421], [6.34, 3.605, 7.528], [8.898, 7.745, 6.342], [1.711, 3.65, 5.984], [1.023, 4.974, 6.595], [5.766, 0.5, 7.184], [3.182, 4.623, 14.241], [6.606, 2.854, 11.539], [5.43, 6.338, 6.059], [4.28, 2.982, 5.781], [7.876, 10.232, 14.534], [6.027, 9.98, 8.434], [9.657, 0.68, 8.114], [9.925, 2.677, 11.466], [5.428, 6.012, 7.674], [2.886, 7.628, 7.91], [1.308, 4.886, 8.197], [4.014, 3.715, 13.229], [1.226, 6.401, 10.536], [9.919, 5.189, 6.403], [6.777, 0.131, 9.71], [2.642, 6.962, 12.687], [6.574, 5.019, 8.311], [10.076, 2.051, 8.909], [5.82, 3.424, 5.988], [1.632, 3.21, 10.154], [3.366, 1.042, 11.964], [3.087, 2.528, 12.597], [1.894, 7.599, 11.401], [6.456, 7.503, 5.63], [3.008, 1.085, 10.382], [9.938, 4.626, 9.806], [7.07, 8.876, 7.844], [0.761, 8.639, 11.976], [5.543, 3.917, 10.882], [6.401, 4.896, 9.916], [9.463, 1.504, 12.448], [1.134, 9.814, 13.017], [8.15, 10.055, 10.379], [3.097, 2.569, 8.02], [2.08, 8.963, 5.824], [1.762, 10.338, 6.655], [2.645, 7.499, 6.306], [8.332, 1.097, 7.304], [2.472, 10.2, 8.098], [7.482, 9.965, 5.484], [10.321, 6.966, 8.354], [2.742, 8.515, 10.342], [4.007, 6.961, 5.616], [0.472, 5.775, 9.279], [3.813, 0.9, 21.48], [2.395, 1.121, 5.9], [9.362, 10.114, 9.3], [4.389, 3.238, 10.01], [0.201, 0.15, 6.984], [9.241, 6.435, 7.233], [7.943, 5.784, 7.924], [0.01, 3.119, 10.045], [3.154, 8.936, 8.832], [7.999, 8.514, 10.843], [2.992, 2.535, 9.61], [5.884, 4.93, 5.332], [5.53, 4.165, 24.652], [5.532, 7.666, 24.645], [8.058, 0.672, 24.846], [0.084, 7.57, 22.524], [8.055, 7.67, 24.843], [4.274, 0.665, 26.229], [5.48, 0.471, 22.552], [9.523, 4.168, 26.241], [2.804, 7.662, 24.836], [1.383, 5.817, 23.043], [4.691, 7.892, 17.539], [0.283, 0.678, 24.648], [1.313, 0.714, 20.88], [1.34, 4.167, 20.95], [4.275, 4.163, 26.235], [7.837, 2.455, 21.235], [2.564, 2.447, 21.037], [5.563, 2.417, 26.609], [8.303, 5.776, 19.016], [0.279, 4.166, 24.658], [9.524, 7.669, 26.23], [8.065, 5.771, 20.985], [10.476, 4.108, 22.508], [3.124, 2.411, 26.664], [1.412, 9.516, 22.983], [9.488, 9.456, 22.389], [0.315, 9.42, 26.592], [3.764, 3.797, 21.807], [1.692, 9.416, 25.125], [0.281, 7.664, 24.647], [2.808, 0.669, 24.839], [3.125, 9.413, 26.65], [6.647, 4.204, 21.071], [0.057, 0.777, 22.527], [5.462, 4.394, 22.61], [3.386, 2.762, 19.166], [8.374, 5.924, 26.663], [9.527, 0.67, 26.233], [5.534, 0.676, 24.65], [1.688, 2.416, 25.138], [5.512, 9.757, 15.61], [5.563, 9.417, 26.597], [4.212, 6.114, 22.53], [6.94, 5.918, 25.134], [2.754, 9.46, 21.366], [8.055, 4.169, 24.855], [9.213, 0.868, 20.833], [3.125, 5.918, 26.661], [5.474, 7.73, 22.406], [6.942, 9.42, 25.133], [1.452, 2.389, 22.918], [9.428, 5.86, 22.627], [4.895, 6.866, 19.209], [6.437, 2.417, 22.952], [4.272, 7.663, 26.224], [1.687, 5.913, 25.137], [8.376, 9.419, 26.661], [2.605, 5.761, 21.344], [0.314, 5.92, 26.609], [6.939, 2.42, 25.14], [4.198, 9.324, 22.825], [9.196, 7.569, 20.921], [6.728, 9.356, 22.932], [5.394, 2.453, 17.232], [6.741, 6.016, 22.996], [5.482, 4.985, 18.432], [9.169, 3.997, 20.919], [8.909, 5.384, 16.454], [8.376, 2.418, 26.668], [5.563, 5.917, 26.601], [0.315, 2.415, 26.612], [2.804, 4.165, 24.852], [3.92, 8.457, 15.887], [4.155, 3.843, 17.788], [6.838, 8.613, 14.804], [2.56, 6.832, 15.733], [5.043, 7.39, 14.824], [4.957, 0.748, 12.08], [2.539, 9.668, 19.268], [9.625, 8.068, 15.858], [7.579, 0.362, 17.494], [0.998, 0.004, 18.661], [6.518, 7.53, 11.674], [7.417, 2.482, 19.169], [10.392, 4.348, 17.224], [6.577, 0.761, 20.924], [7.439, 6.425, 12.741], [9.317, 2.385, 22.838], [8.616, 9.47, 20.638], [0.215, 0.598, 12.814], [3.269, 5.806, 19.473], [0.242, 6.394, 17.912], [1.138, 9.356, 17.098], [8.764, 2.143, 13.738], [1.086, 4.499, 15.761], [6.414, 7.053, 20.612], [1.629, 7.603, 21.235], [5.226, 2.899, 14.0], [8.974, 6.96, 17.629], [10.132, 9.314, 19.348], [8.342, 1.369, 15.754], [1.747, 5.9, 14.364], [6.238, 1.186, 18.576], [6.262, 8.965, 12.965], [6.354, 1.645, 13.018], [9.922, 0.326, 15.988], [4.206, 8.125, 20.676], [9.54, 2.724, 16.56]]}, "structure_after_r2SCAN": {"cell_angstrom": [10.5, 10.5, 32.0], "elements": "Si Si O O O O O Si O O Si O O O Si O O O Si O O Si Si O O O O Si O O O O Si O Si O Si O Si O O O O O Si O Si Si Si O O Si Si O O O O O O Si O O O O O Si O Si Si O Si O O O O Hf O Hf Hf Hf O O O O O O Hf Hf Hf O O O Hf Hf Hf O O O O O Hf O O O O Hf Hf O O Hf O Hf O O O Hf Hf O O O Hf Hf O O Hf O Hf Hf O Hf O Hf O O O O O O O O O O O O Te Te Te O O O O O O Te Te O Te O O O Te O O O O O O O O O Te O Te Te Te O Te O O O", "tags": "000111010100000011001001000110110001111011011111100000000101101100010110222122122112112112122112112122221111222212121212121111222122111111112222111111111111111111111111111111111111", "positions_angstrom": [[7.484, 8.54, 6.296], [7.099, 0.85, 6.284], [1.597, 6.34, 5.953], [2.658, 10.391, 12.796], [4.808, 4.627, 12.109], [1.125, 9.354, 14.662], [4.735, 9.194, 8.962], [0.288, 9.653, 16.039], [6.748, 2.186, 5.418], [8.395, 0.567, 11.621], [2.865, 2.581, 6.421], [6.34, 3.605, 7.528], [8.898, 7.745, 6.342], [1.711, 3.65, 5.984], [1.023, 4.974, 6.595], [5.766, 0.5, 7.184], [3.254, 4.646, 14.268], [6.629, 2.813, 11.554], [5.43, 6.338, 6.059], [4.28, 2.982, 5.781], [8.236, 10.234, 14.59], [6.027, 9.98, 8.434], [9.657, 0.68, 8.114], [10.024, 2.632, 11.462], [5.428, 6.012, 7.674], [2.886, 7.628, 7.91], [1.308, 4.886, 8.197], [4.069, 3.729, 13.256], [1.251, 6.437, 10.535], [9.919, 5.189, 6.403], [6.776, 0.154, 9.694], [2.796, 6.971, 12.642], [6.574, 5.019, 8.311], [10.076, 2.051, 8.909], [5.82, 3.424, 5.988], [1.667, 3.235, 10.133], [3.388, 1.063, 11.988], [3.131, 2.553, 12.614], [1.946, 7.609, 11.435], [6.456, 7.503, 5.63], [3.023, 1.102, 10.402], [9.966, 4.628, 9.83], [7.07, 8.876, 7.844], [0.822, 8.599, 12.118], [5.585, 3.892, 10.892], [6.426, 4.873, 9.913], [9.491, 1.492, 12.44], [1.17, 9.819, 13.122], [8.139, 10.059, 10.371], [3.097, 2.569, 8.02], [2.08, 8.963, 5.824], [1.762, 10.338, 6.655], [2.645, 7.499, 6.306], [8.332, 1.097, 7.304], [2.472, 10.2, 8.098], [7.482, 9.965, 5.484], [10.321, 6.966, 8.354], [2.705, 8.566, 10.338], [4.007, 6.961, 5.616], [0.488, 5.788, 9.295], [4.195, 0.882, 21.762], [2.395, 1.121, 5.9], [9.352, 10.1, 9.284], [4.422, 3.238, 10.008], [0.201, 0.15, 6.984], [9.241, 6.435, 7.233], [7.943, 5.784, 7.924], [0.048, 3.117, 10.039], [3.154, 8.936, 8.832], [7.931, 8.528, 10.836], [3.022, 2.541, 9.616], [5.884, 4.93, 5.332], [5.908, 4.159, 24.923], [5.91, 7.66, 24.917], [8.436, 0.666, 25.118], [0.485, 7.566, 22.786], [8.433, 7.664, 25.114], [4.652, 0.659, 26.501], [5.866, 0.467, 22.822], [9.901, 4.162, 26.512], [3.182, 7.656, 25.108], [1.787, 5.818, 23.302], [5.057, 7.788, 17.716], [0.661, 0.672, 24.919], [1.706, 0.707, 21.162], [1.747, 4.166, 21.222], [4.653, 4.157, 26.506], [8.224, 2.446, 21.528], [2.968, 2.445, 21.333], [5.942, 2.411, 26.88], [8.83, 5.771, 19.266], [0.657, 4.16, 24.93], [9.902, 7.663, 26.501], [8.487, 5.75, 21.215], [10.877, 4.104, 22.777], [3.502, 2.405, 26.935], [1.809, 9.499, 23.236], [9.874, 9.449, 22.664], [0.693, 9.414, 26.864], [4.146, 3.779, 22.146], [2.07, 9.41, 25.396], [0.66, 7.658, 24.919], [3.186, 0.663, 25.11], [3.503, 9.407, 26.922], [7.048, 4.204, 21.339], [0.447, 0.773, 22.807], [5.862, 4.39, 22.885], [3.846, 2.781, 19.503], [8.752, 5.918, 26.934], [9.905, 0.664, 26.504], [5.912, 0.67, 24.921], [2.066, 2.41, 25.409], [5.974, 9.671, 15.859], [5.941, 9.411, 26.868], [4.615, 6.111, 22.778], [7.318, 5.912, 25.406], [3.143, 9.453, 21.607], [8.433, 4.163, 25.126], [9.612, 0.854, 21.121], [3.503, 5.912, 26.932], [5.882, 7.716, 22.654], [7.32, 9.414, 25.404], [1.84, 2.383, 23.195], [9.83, 5.863, 22.874], [5.322, 6.873, 19.446], [6.833, 2.42, 23.236], [4.65, 7.657, 26.496], [2.065, 5.907, 25.408], [8.754, 9.413, 26.932], [3.01, 5.76, 21.602], [0.692, 5.914, 26.88], [7.318, 2.414, 25.411], [4.586, 9.292, 23.047], [9.602, 7.592, 21.17], [7.112, 9.342, 23.198], [5.752, 2.536, 17.555], [7.129, 6.02, 23.262], [5.949, 5.006, 18.722], [9.572, 3.979, 21.201], [9.078, 5.778, 16.64], [8.754, 2.412, 26.94], [5.941, 5.911, 26.873], [0.694, 2.409, 26.883], [3.182, 4.159, 25.123], [4.351, 8.423, 16.07], [4.528, 3.94, 18.163], [7.252, 8.617, 14.878], [2.886, 6.889, 15.784], [5.407, 7.377, 14.962], [4.975, 0.743, 12.101], [2.862, 9.677, 19.476], [9.737, 8.497, 16.314], [7.996, 0.584, 17.566], [1.352, 0.094, 18.94], [6.493, 7.617, 11.809], [7.861, 2.487, 19.447], [10.425, 4.485, 17.221], [6.97, 0.772, 21.221], [7.495, 6.46, 12.718], [9.707, 2.38, 23.122], [9.009, 9.476, 20.915], [0.196, 0.556, 12.88], [3.735, 5.703, 19.724], [0.609, 6.512, 18.0], [1.431, 9.71, 17.222], [8.739, 2.205, 13.66], [1.17, 4.666, 15.809], [6.835, 7.058, 20.844], [2.012, 7.589, 21.477], [5.279, 2.892, 14.015], [9.374, 7.158, 17.995], [10.503, 9.375, 19.579], [8.494, 1.49, 15.737], [1.931, 6.021, 14.474], [6.685, 1.263, 18.75], [6.473, 9.039, 13.116], [6.378, 1.628, 13.045], [10.218, 0.704, 15.983], [4.563, 8.076, 20.901], [9.367, 3.154, 16.292]]}, "run_times": ["melt and quench of 2 cells with the learned potential PET-MAD, 64 runs (180 atoms): 2,871 to 10,060 s each on 4 vCPUs (AMD EPYC, Intel Xeon).", "r²SCAN relaxation, 128 runs (180 atoms): 181 to 1,734 s each on 16 vCPUs (AMD EPYC, Intel Xeon).", "HSE06 single point, 4 runs (180 atoms): 1,315 to 2,470 s each on 16 vCPUs (Intel Xeon)."]}